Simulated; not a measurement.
{"formula": "CaV2O6·4H2O", "space_group": "P-1", "property": "relaxed structure and formation energy", "method": {"name": "r²SCAN", "program": "dft", "known_error": "On oxides and halides in our tests, it missed measured formation enthalpies by 0.07 eV per atom and volumes by 1% on average. Its competing phases and elements may have used any of our builds. Put on one zero, their energies agreed within 0.13 meV per atom in nine of ten, but about one magnetic run in fifty ended in another state."}, "notes": ["The hull is built from a list of measured and predicted phases of these elements, in the same method. Most of those were relaxed by a learned potential and then loosely by DFT, which in a few left the potential's cell as it was.", "In our tests the cohesive energies of 22 transition metals missed by 0.4 eV per atom on average, and a compound carries its elements' errors in proportion.", "The formation energy leaves out zero-point energy, which matters with so much hydrogen.", "A label such as V1 counts that element's sites, in the structure's order.", "The formation energy is relative to fcc Ca, bcc V, O₂ molecules and H₂ molecules.", "Our list of phases has no other structure of this formula, so none was compared.", "In our tests on thirteen oxides of pentavalent V, the gap in r²SCAN was from 13% narrower than the measured one to 30% wider, and more often wider."], "structure": {"cell": {"a": 6.855, "b": 8.402, "c": 8.684, "alpha": 66.19, "beta": 78.64, "gamma": 65.87}, "sites": [["Ca", "2i", 0.1518, 0.3388, 0.3493], ["V", "2i", 0.1054, 0.1191, 0.8309], ["V", "2i", 0.3629, 0.9376, 0.1694], ["O", "2i", 0.0162, 0.6646, 0.1822], ["O", "2i", 0.0791, 1.0059, 0.1156], ["O", "2i", 0.1197, 0.6834, 0.779], ["O", "2i", 0.182, 0.1259, 0.636], ["O", "2i", 0.2122, 0.5152, 0.5085], ["O", "2i", 0.3065, 0.0297, 0.316], ["O", "2i", 0.2992, 0.3821, 0.064], ["O", "2i", 0.3772, 0.0133, 0.9164], ["O", "2i", 0.4513, 0.71, 0.264], ["O", "2i", 0.4586, 0.7857, 0.6159], ["H", "2i", 0.0483, 0.7883, 0.8183], ["H", "2i", 0.2479, 0.7048, 0.7152], ["H", "2i", 0.2295, 0.4909, 0.9664], ["H", "2i", 0.2832, 0.5941, 0.4219], ["H", "2i", 0.3185, 0.4325, 0.5949], ["H", "2i", 0.4324, 0.3129, 0.0199], ["H", "2i", 0.4174, 0.8507, 0.4973], ["H", "2i", 0.3967, 0.8939, 0.6514]], "relaxed_in": "r²SCAN", "before_relaxation": {"source": "a measured one from the Crystallography Open Database", "space_group": "P-1", "cell": {"a": 7.016, "b": 8.457, "c": 8.553, "alpha": 66.47, "beta": 78.45, "gamma": 66.25}, "sites": [["Ca", "2i", 0.1538, 0.3391, 0.3493], ["V", "2i", 0.1027, 0.1217, 0.8366], ["V", "2i", 0.3645, 0.9359, 0.1668], ["O", "2i", 0.0157, 0.6633, 0.1786], ["O", "2i", 0.086, 0.9981, 0.1134], ["O", "2i", 0.1056, 0.6961, 0.7724], ["O", "2i", 0.1757, 0.1255, 0.6387], ["O", "2i", 0.2064, 0.5155, 0.5102], ["O", "2i", 0.3071, 0.0359, 0.3094], ["O", "2i", 0.3154, 0.3958, 0.0595], ["O", "2i", 0.3721, 0.03, 0.9139], ["O", "2i", 0.4456, 0.7117, 0.2684], ["O", "2i", 0.466, 0.7794, 0.6177], ["H", "2i", 0.0469, 0.7918, 0.799], ["H", "2i", 0.2208, 0.703, 0.7377], ["H", "2i", 0.246, 0.4909, 0.9866], ["H", "2i", 0.2668, 0.5627, 0.441], ["H", "2i", 0.2827, 0.4508, 0.5741], ["H", "2i", 0.4172, 0.3877, 0.0049], ["H", "2i", 0.435, 0.846, 0.518], ["H", "2i", 0.444, 0.856, 0.651]]}}, "values": {"formation_energy_eV_per_atom": -1.8, "energy_above_hull_meV_per_atom": 4, "cohesive_energy_eV_per_atom": 4.59, "band_gap_eV": 3.35, "gap_is_direct": false, "least_direct_gap_eV": 3.48, "density_g_per_cm3": 2.47, "volume_Å3_per_atom": 9.93, "magnetic_order": "none", "dimensions_of_bonding": 3, "is_polar": false, "nearest_neighbours_Å": {"O–H": 0.96, "V–O": 1.63, "Ca–O": 2.39}, "neighbours": {"Ca": "8 O at 2.39 to 2.60 Å", "V1": "5 O (4 at 1.63 to 1.86 and 1 at 2.26 Å)", "V2": "5 O (2 at 1.64 to 1.65 and 3 at 1.89 to 2.02 Å, the nearest two 107° apart) [distorted VO₅ square pyramid]", "O1, O4 and O6": "1 V at 1.63 to 1.65 Å and 1 Ca at 2.39 to 2.49 Å", "O2": "3 V (1 at 1.84, 1 at 1.89 and 1 at 2.26 Å, the nearest two 134° apart)", "O3, O7 and O10": "2 H at 0.96 to 0.99 Å (98 to 105° apart) and 1 Ca at 2.42 to 2.47 Å", "O5": "2 H at 0.98 Å (104° apart) and 2 Ca at 2.58 and 2.60 Å (Ca–O–Ca 108°)", "O8": "3 V (1 at 1.86, 1 at 1.93 and 1 at 2.02 Å)", "O9": "1 V at 1.64 Å", "H1, H2, H3, H4, H5 and H8": "1 O at 0.98 Å, facing 1 O at 1.77 to 1.87 Å (O–H···O 150 to 177°)", "H6": "1 O at 0.96 Å, facing 1 O at 2.38 Å (O–H···O 132°)", "H7": "1 O at 0.99 Å, facing 1 O at 1.72 Å (O–H···O 159°)"}, "shortest_distances_of_other_pairs_Å": {"V–V": 3.2, "Ca–V": 3.84}, "lowest_mixture_of_other_formulas": [{"formula": "H2O", "space_group": "Cmc2_1", "share_of_atoms": 0.571, "formation_energy_eV_per_atom": -1.045, "structure_is_from": "the Materials Project"}, {"formula": "CaV2O6", "space_group": "C2/m", "share_of_atoms": 0.429, "formation_energy_eV_per_atom": -2.817, "structure_is_from": "the Materials Project"}], "energy_above_that_mixture_meV_per_atom": 4}, "measured": ["The calculation began from the structure of COD 4501913 (Parhi et al., Crystal Growth & Design, 2010, doi:10.1021/cg100703h).", "Measured: density 2.45 g/cm³ (rossite).", "Measured: density 2.45 g/cm³ (rossite, listed as specific gravity).", "Measured: density 2.45 g/cm³ (rossite, measured specific gravity).", "Measured: volume 10.13 Å³/atom (298 K, diffraction)."], "notes_on_the_results": {"notes": ["DFT reaches this structure both by itself and after a learned potential has taken the relaxation's first steps. No distortion of lower symmetry was looked for, except any that an order of spins or orbitals brings, so the crystal may be unstable against one.", "Through its 8 O, Ca shares an edge with 1 Ca, and corners with 3 V. Through its 5 O, V1 shares edges with 2 V, and corners with 2 Ca and 2 V (V–O–V 133 to 134°). Through its 5 O, V2 shares edges with 2 V, and corners with 1 Ca and 2 V (V–O–V 133 to 134°).", "No moments survive from a start with parallel spins.", "The band gap is indirect, from the zone-boundary point k = (0.5, 0.5, 0) to a point near k = (−0.1, 0.36, 0.18). The least direct gap lies at a point near k = (−0.37, 0.23, 0.2). Here k is in the reciprocal axes of the conventional cell."]}, "run_times": {"relaxation_and_ground_state": ["The learned potential PET-OMat, first guess at the structure, which DFT may not use (42 atoms): 20 s on 4 vCPUs (AMD EPYC).", "r²SCAN single point, 3 runs (42 atoms): from 18 s to 23 s (both of those: 36 k-points, spin-polarised) on 16 vCPUs (AMD EPYC), summing to 61 s.", "r²SCAN relaxation, 2 runs (42 atoms, 8 steps): 17 s (18 k-points) and 27 s (36 k-points) on 16 vCPUs (AMD EPYC).", "r²SCAN single point with band energies, 2 runs (42 atoms, 36 k-points): 16 s (bands at 45 k-points) and 37 s (bands at 126 k-points) on 16 vCPUs (AMD EPYC).", "Together these used 43 vCPU-minutes."]}}